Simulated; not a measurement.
{"formula": "RbK2GdNb2O8", "space_group": "P-3m1", "property": "Mössbauer parameters", "of": {"nucleus": "155Gd"}, "method": {"name": "r²SCAN", "program": "dft", "known_error": "In our tests its isomer shifts missed 17 measured ones by 0.02 mm/s on average, of a range of 0.7."}, "notes": ["The parameters are for atoms at rest. Velocities are for the γ ray of 86.5 keV. The coupling is eQVzz, for the ground level's tabulated quadrupole moment Q of +1270 mb (Stone, IAEA, INDC(NDS)-0833, 2021).", "The isomer shift is against a source in SmPd₃, from the density at the nucleus by a straight line that is fitted to the measured shifts of 17 sites. Thirteen of those sites are in closely related silicides, and none is in an oxide. In our tests on three metals, Vzz was 0.4 to 1.6 times the measured one.", "Spin–orbit coupling is left out, which can move the gradients at and beside Gd. In our tests it moved some heavy elements' by next to nothing, and Bi's in Bi₂Se₃ by over half.", "The gradients are those of the magnetic state, whose order, uneven filling of the orbitals or slight distortion can give a site a gradient or an asymmetry that the structure's symmetry forbids.", "The remaining notes are on the crystal's structure and ground state.", "In a wide-gap oxide of Ti, V, Nb, Ta, Mo or W, the gap in r²SCAN is typically 0 to 15% below the measured edge of absorption, by our tests.", "r²SCAN can choose the wrong magnetic order, or give one to a crystal that really has none."], "caution": "The crystal's structure or ground state is in some doubt; see the notes after the results.", "values": {"sites": {"Gd": {"isomer_shift_mm_per_s": 0.5, "quadrupole_coupling_mm_per_s": -3.1, "Vzz_1e21_V_per_m2": -7.04, "asymmetry": 0, "Vzz_axis": "along c"}}}, "structure": {"cell": {"a": 6.169, "c": 7.716}, "sites": [["Rb", "1a", 0, 0, 0], ["K", "2d", "1/3", "2/3", 0.3292], ["Gd", "1b", 0, 0, 0.5], ["Nb", "2d", "1/3", "2/3", 0.7705], ["O", "2d", "1/3", "2/3", 0.003], ["O", "6i", 0.1714, 0.8286, 0.6788]], "relaxed_in": "r²SCAN", "starting_structure": "a calculated one from the Open Quantum Materials Database"}, "ground_state": {"method": "r²SCAN", "program": "dft", "energy_above_hull_meV_per_atom": 17, "magnetic_order": "ferromagnetic", "kind_of_order_is_decided_in_this_method": false}, "notes_on_the_results": {"notes": ["No hyperfine field is given, since in our tests at Eu and Gd its contact part was 3 to 8 times the whole measured field.", "The remaining notes are on the crystal's structure and ground state.", "The magnetic order is undecided, since the lowest states are too close to rank with confidence.", "The gap depends on the order: in r²SCAN and on the same k-points, another state, with opposed spins and no net moment, has a gap that is 0.09 eV wider."]}, "run_times": {"this_property": ["r²SCAN single point with electric field gradients (14 atoms, 144 k-points, spin-polarised): 65 s on 4 vCPUs (Intel Xeon)."]}}